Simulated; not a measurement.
{"formula": "Ta2Rh6B", "space_group": "Fm-3m", "property": "relaxed structure and formation energy", "method": {"name": "r²SCAN", "program": "dft", "known_error": "On alloys and other crystals with few anions or none in our tests, it missed measured formation enthalpies by 0.05 eV per atom and volumes by 1.5% on average. Its competing phases and elements may have used any of our builds. Put on one zero, their energies agreed within 0.13 meV per atom in nine of ten, but about one magnetic run in fifty ended in another state."}, "notes": ["A learned potential took the relaxation's first steps, and DFT finished it. No distortion of lower symmetry was looked for, except any that an order of spins or orbitals brings, so the crystal may be unstable against one.", "The values with spin–orbit coupling rest on a further run, with no atom moved. All the others leave it out.", "The hull is built from a list of measured and predicted phases of these elements, in the same method. Most of those were relaxed by a learned potential and then loosely by DFT, which in a few left the potential's cell as it was.", "In our tests the cohesive energies of 22 transition metals missed by 0.4 eV per atom on average, and a compound carries its elements' errors in proportion.", "The states at the Fermi level are averaged over about 0.1 eV.", "The formation energy is relative to bcc Ta, fcc Rh and α-rhombohedral B.", "Our list of phases has no other structure of this formula, so none was compared."], "values": {"formation_energy_eV_per_atom": -0.626, "energy_above_hull_meV_per_atom": 3, "cohesive_energy_eV_per_atom": 6.71, "band_gap_eV": 0.0, "states_at_fermi_level_per_eV_per_atom": 0.53, "unenhanced_sommerfeld_coefficient_mJ_per_K2_per_mol_of_atoms": 1.25, "density_g_per_cm3": 13.32, "volume_Å3_per_atom": 13.71, "magnetic_order": "none", "formation_energy_with_spin_orbit_eV_per_atom": -0.626, "band_gap_with_spin_orbit_eV": 0.0, "states_at_fermi_level_with_spin_orbit_per_eV_per_atom": 0.54, "dimensions_of_bonding": 3, "is_polar": false, "nearest_neighbours_Å": {"Rh–B": 2.03, "Ta–Rh": 2.79}, "neighbours": {"Ta": "12 Rh at 2.79 Å [cuboctahedron]", "Rh": "1 B at 2.03 Å, 8 Rh (4 at 2.72 and 4 at 2.87 Å) and 4 Ta at 2.79 Å", "B": "6 Rh at 2.03 Å [BRh₆ octahedron]"}, "shortest_distances_of_other_pairs_Å": {"Ta–Ta": 3.95}, "lowest_mixture_of_other_formulas": [{"formula": "TaRh3", "space_group": "Pm-3m", "share_of_atoms": 0.741, "formation_energy_eV_per_atom": -0.649, "structure_is_from": "the Materials Project"}, {"formula": "TaRh2B2", "space_group": "P3_1", "share_of_atoms": 0.185, "formation_energy_eV_per_atom": -0.627, "structure_is_from": "our own calculations"}, {"formula": "RhB", "space_group": "P6_3/mmc", "share_of_atoms": 0.074, "formation_energy_eV_per_atom": -0.435, "structure_is_from": "the Materials Project"}], "energy_above_that_mixture_meV_per_atom": 3}, "structure": {"cell": {"a": 7.904}, "sites": [["Ta", "8c", 0.25, 0.25, 0.25], ["Rh", "24e", 0.2568, 0, 0], ["B", "4a", 0, 0, 0]], "relaxed_in": "r²SCAN", "before_relaxation": {"source": "a calculated one, made by putting other elements into a structure from the Materials Project or the Crystallography Open Database and relaxing it with the learned potential PET-OMat", "space_group": "Fm-3m", "cell": {"a": 7.955}, "sites": [["Ta", "8c", 0.25, 0.25, 0.25], ["Rh", "24e", 0.2575, 0, 0], ["B", "4a", 0, 0, 0]]}}, "notes_on_the_results": {"notes": ["The relaxed crystal is itself among the listed phases, one from OQMD.", "No lower state came from starting with parallel or opposed spins."]}, "run_times": {"relaxation_and_ground_state": ["The learned potential PET-MAD, first guess at the structure, which DFT may not use (9 atoms): 17 s on 4 vCPUs (AMD EPYC).", "r²SCAN single point, 10 runs (9 atoms): from 6 s (7×7×7 k-mesh, light settings) to 18 s (7×7×7 k-mesh, spin-polarised, light settings) on 4 vCPUs (AMD EPYC), summing to 91 s.", "r²SCAN single point, 3 runs (18 atoms, spin-polarised, light settings): from 10 s (216 k-points) to 16 s (256 k-points) on 16 vCPUs (AMD EPYC), summing to 39 s.", "r²SCAN relaxation (9 atoms, 7×7×7 k-mesh, 4 steps): 7 s on 4 vCPUs (AMD EPYC).", "r²SCAN single point with band energies (9 atoms, 7×7×7 k-mesh, bands at 72 k-points): 13 s on 4 vCPUs (AMD EPYC).", "r²SCAN single point with density of states (9 atoms, 6×6×6 k-mesh, 12×12×12 k-mesh for the density of states): 12 s on 4 vCPUs (AMD EPYC).", "r²SCAN+SOC single point with density of states (9 atoms, 6×6×6 k-mesh, 12×12×12 k-mesh for the density of states): 14 s on 16 vCPUs (AMD EPYC).", "Together these used 23 vCPU-minutes."]}}